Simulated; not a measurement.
{"formula": "Ni5(PO4)4", "space_group": "P-1", "property": "Bader charges", "method": {"name": "r²SCAN+U (U = 2.4 eV on Ni), with Bader's analysis of the density", "program": "our DFT code", "known_error": "In our tests on over 100 crystals, our DFT code's and VASP's mean charges of an element differed by 0.01 e in the median, and by about 0.3 e at most, in perchlorates, where our DFT code's match a calculation with all the electrons."}, "notes": ["Sites are numbered by element in the order of the structure's list, and are given only where an element's atoms differ by 0.05 e or more.", "A Bader charge is not an oxidation state: in a salt it's usually smaller, and in an alloy it also counts how the atoms share the space.", "Our own script averages the atoms' charges, and gives any maximum of the density on a bond between two like atoms of a non-metal or metalloid to those atoms.", "The remaining notes are on the crystal's structure and ground state.", "In our tests on oxides of divalent Mn or Ni, the gap in r²SCAN with a U was mostly too narrow, by up to 1.8 eV.", "r²SCAN+U can choose the wrong magnetic order, or give one to a crystal that really has none."], "structure": {"cell": {"a": 4.949, "b": 7.874, "c": 8.023, "alpha": 110.94, "beta": 91.7, "gamma": 100.18}, "sites": [["Ni", "1a", 0, 0, 0], ["Ni", "2i", 0.1018, 0.2401, 0.7641], ["Ni", "2i", 0.3506, 0.5883, 0.3191], ["P", "2i", 0.1512, 0.2073, 0.4283], ["P", "2i", 0.3765, 0.7009, 0.9712], ["O", "2i", 0.0825, 0.0268, 0.2666], ["O", "2i", 0.088, 0.7552, 0.4477], ["O", "2i", 0.2177, 0.6704, 0.1267], ["O", "2i", 0.253, 0.8285, 0.9044], ["O", "2i", 0.2646, 0.37, 0.3798], ["O", "2i", 0.3107, 0.2192, 0.9625], ["O", "2i", 0.353, 0.1836, 0.5722], ["O", "2i", 0.3486, 0.5064, 0.8234]], "relaxed_in": "r²SCAN+U (U = 2.4 eV on Ni)", "starting_structure": "a calculated one from the Materials Project"}, "values": {"mean_charges_e": {"Ni": 1.47, "P": 3.88, "O": -1.43}, "charges_of_unlike_sites_e": {"Ni1": 1.47, "Ni2": 1.5, "Ni3": 1.45, "O1": -1.48, "O2": -1.34, "O3": -1.43, "O4": -1.47, "O5": -1.51, "O6": -1.42, "O7": -1.32, "O8": -1.47}, "mean_basin_volumes_Å3": {"Ni": 9.0, "P": 2.8, "O": 14.2}}, "ground_state": {"method": "r²SCAN+U", "program": "our DFT code", "energy_above_hull_meV_per_atom": 76, "magnetic_order": "antiferromagnetic"}, "run_times": {"this_property": ["Our DFT code, r²SCAN+U single point with Bader charges (50 atoms, 72 k-points, spin-polarised): 3.7 min on 16 vCPUs (AMD EPYC)."]}}